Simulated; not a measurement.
{"material": "amorphous Al₀.₅Si₀.₅O₁.₂₇N₀.₃₂ on GaN", "family": "amorphous insulators on GaN and silicon carbide", "design": {"channel": "GaN", "host": "Al", "guest": "Si", "share": 0.5, "nitrogen": 0.2}, "what": "one periodic stack of amorphous Al₀.₅Si₀.₅O₁.₂₇N₀.₃₂ and GaN(0001), with two interfaces", "formula": "Al25Ga120H18N137O71Si25", "method": "Quenched from the melt with the learned potential PET-MAD, and partly relaxed in r²SCAN with the channel's inner planes held. The barriers use this stack's line-up, HSE06 edges for the channel, and dielectric-dependent PBE0 edges for the vibrating glass. The channel is two mirrored halves, whose backs are capped with hydrogen and face each other across a gap.", "check_against_measurements": {"summary": "Barriers for holes were compared with 18 photoemission values from three groups, mostly of simple oxides on GaN. A change of insulator within one group's values was 0.63 eV off, against 1.03 eV for predicting no change, but among the metal oxides alone it was hardly better than predicting no change. Barriers for electrons failed the same check (1.6 eV off, no better than no change), and oxynitrides, the interface's own dipole and the other properties are unchecked.", "properties": {"barrier for holes": {"bar": "missed, with an error in a change of 0.63 eV, where 0.5 was allowed and predicting no change gives 1.03", "least_change_taken_as_resolved": "0.65 eV"}}, "failed": {"barrier for electrons": "an error in a change of 1.63 eV, against a bar of 0.50 and 1.60 for predicting no change"}}, "known_limit": "Against 12 measured cases on GaN and SiC, ten of this method's conduction edges were within about 0.8 eV, as often high as low. MgO's was about 3 eV too low, and that of an oxide of Al and Ti 1.5 eV too high. So a change in the barrier for electrons between insulators was no better than predicting none.", "caveats": ["By our own rule, a cell is partly crystallised if its cations' strongest Bragg peak is over half a perfect crystal's. Glassy ones have 0.15 to 0.4 of it, and some lie between.", "The hybrid's gaps of these glasses can miss those of real films by about 2 eV either way. Silica's is 9.9 eV against a measured 8.9 (Afanas'ev and Stesmans, 2000), and MgO's barriers on GaN are 2.3 eV for holes and 0.1 for electrons, against a measured 1.2 and 2.8 (Supardan and colleagues, 2019)."], "against_photoemission": "This very pair wasn't compared. In the check's Al₂O₃ on GaN, the insulator's conduction edge over the channel's valence edge is 0.13 eV above the median of 3 series of measurements (whose values span 0.8 eV), and the barrier for holes is within 0.1 eV of the median of 2 series of measurements (whose values span 0.8 eV). In the check's Al₀.₆₄Ti₀.₃₆O₁.₆₈ on GaN, the insulator's conduction edge over the channel's valence edge is 1.55 eV above one group's measured value, and the barrier for holes is 0.66 eV above one group's measured value. In the check's SiO₂ on GaN, the barrier for holes is within 0.1 eV of the median of 2 series of measurements (whose values span 1.2 eV). Nitrogen moves the valence edge, and this design may miss by another amount.", "quench_ps": 13.8, "partly_crystallised": false, "strongest_bragg_peak_of_the_cations": 0.211, "barriers_ev": {"electrons": 2.412, "holes": 1.323}, "r2scan_gap_at_one_k_point_ev": 1.764, "largest_force_left_ev_angstrom": 0.115, "structure_from_learned_potential": {"lattice_angstrom": [[9.567, 5.524, 0.0], [-9.567, 5.524, 0.0], [0.0, 0.0, 46.647]], "sites_fractional": [["Ga", 0.0049, 0.4981, 0.6035], ["Ga", 0.1627, 0.843, 0.6055], ["Ga", 0.0013, 0.0088, 0.6017], ["Ga", 0.1708, 0.3372, 0.5984], ["Ga", 0.334, 0.6722, 0.5993], ["Ga", 0.3442, 0.17, 0.6015], ["Ga", 0.4964, 0.5038, 0.5983], ["Ga", 0.6742, 0.8397, 0.6024], ["Ga", 0.4993, 0.9999, 0.5996], ["Ga", 0.6654, 0.3433, 0.6028], ["Ga", 0.8217, 0.6492, 0.6003], ["Ga", 0.8296, 0.1758, 0.6025], ["N", 0.1653, 0.674, 0.5902], ["N", 0.3321, 0.9974, 0.5871], ["N", 0.1731, 0.1661, 0.5877], ["N", 0.334, 0.5078, 0.5854], ["N", 0.5049, 0.8365, 0.5873], ["N", 0.502, 0.3407, 0.5864], ["N", 0.6678, 0.6706, 0.5877], ["N", 0.8358, 0.0098, 0.5885], ["N", 0.6608, 0.1716, 0.5883], ["N", 0.8405, 0.4964, 0.5868], ["N", 0.9886, 0.83, 0.5906], ["N", 0.0004, 0.3333, 0.5869], ["Ga", 0.1654, 0.6678, 0.547], ["Ga", 0.3327, 0.9991, 0.5458], ["Ga", 0.1679, 0.1661, 0.5458], ["Ga", 0.3334, 0.501, 0.5444], ["Ga", 0.501, 0.8338, 0.5455], ["Ga", 0.5005, 0.3334, 0.5453], ["Ga", 0.6673, 0.6679, 0.5455], ["Ga", 0.8337, 0.0018, 0.5463], ["Ga", 0.666, 0.1678, 0.5461], ["Ga", 0.8345, 0.4988, 0.5456], ["Ga", 0.9991, 0.833, 0.5469], ["Ga", 0.9993, 0.3334, 0.5457], ["N", 0.0, 0.5, 0.5321], ["N", 0.1667, 0.8333, 0.5321], ["N", 0.0, 0.0, 0.5321], ["N", 0.1667, 0.3333, 0.5321], ["N", 0.3333, 0.6667, 0.5321], ["N", 0.3333, 0.1667, 0.5321], ["N", 0.5, 0.5, 0.5321], ["N", 0.6667, 0.8333, 0.5321], ["N", 0.5, 0.0, 0.5321], ["N", 0.6667, 0.3333, 0.5321], ["N", 0.8333, 0.6667, 0.5321], ["N", 0.8333, 0.1667, 0.5321], ["Ga", 0.0, 0.5, 0.4901], ["Ga", 0.1667, 0.8333, 0.4901], ["Ga", 0.0, 0.0, 0.4901], ["Ga", 0.1667, 0.3333, 0.4901], ["Ga", 0.3333, 0.6667, 0.4901], ["Ga", 0.3333, 0.1667, 0.4901], ["Ga", 0.5, 0.5, 0.4901], ["Ga", 0.6667, 0.8333, 0.4901], ["Ga", 0.5, 0.0, 0.4901], ["Ga", 0.6667, 0.3333, 0.4901], ["Ga", 0.8333, 0.6667, 0.4901], ["Ga", 0.8333, 0.1667, 0.4901], ["N", 0.1667, 0.6667, 0.4764], ["N", 0.3333, 1.0, 0.4764], ["N", 0.1667, 0.1667, 0.4764], ["N", 0.3333, 0.5, 0.4764], ["N", 0.5, 0.8333, 0.4764], ["N", 0.5, 0.3333, 0.4764], ["N", 0.6667, 0.6667, 0.4764], ["N", 0.8333, 1.0, 0.4764], ["N", 0.6667, 0.1667, 0.4764], ["N", 0.8333, 0.5, 0.4764], ["N", 0.0, 0.8333, 0.4764], ["N", 1.0, 0.3333, 0.4764], ["Ga", 0.1667, 0.6667, 0.4345], ["Ga", 0.3333, 1.0, 0.4345], ["Ga", 0.1667, 0.1667, 0.4345], ["Ga", 0.3333, 0.5, 0.4345], ["Ga", 0.5, 0.8333, 0.4345], ["Ga", 0.5, 0.3333, 0.4345], ["Ga", 0.6667, 0.6667, 0.4345], ["Ga", 0.8333, 1.0, 0.4345], ["Ga", 0.6667, 0.1667, 0.4345], ["Ga", 0.8333, 0.5, 0.4345], ["Ga", 0.0, 0.8333, 0.4345], ["Ga", 1.0, 0.3333, 0.4345], ["N", 0.0, 0.5, 0.4207], ["N", 0.1667, 0.8333, 0.4207], ["N", 0.0, 0.0, 0.4207], ["N", 0.1667, 0.3333, 0.4207], ["N", 0.3333, 0.6667, 0.4207], ["N", 0.3333, 0.1667, 0.4207], ["N", 0.5, 0.5, 0.4207], ["N", 0.6667, 0.8333, 0.4207], ["N", 0.5, 0.0, 0.4207], ["N", 0.6667, 0.3333, 0.4207], ["N", 0.8333, 0.6667, 0.4207], ["N", 0.8333, 0.1667, 0.4207], ["Ga", 0.0, 0.5, 0.3788], ["Ga", 0.1667, 0.8333, 0.3788], ["Ga", 0.0, 0.0, 0.3788], ["Ga", 0.1667, 0.3333, 0.3788], ["Ga", 0.3333, 0.6667, 0.3788], ["Ga", 0.3333, 0.1667, 0.3788], ["Ga", 0.5, 0.5, 0.3788], ["Ga", 0.6667, 0.8333, 0.3788], ["Ga", 0.5, 0.0, 0.3788], ["Ga", 0.6667, 0.3333, 0.3788], ["Ga", 0.8333, 0.6667, 0.3788], ["Ga", 0.8333, 0.1667, 0.3788], ["N", 0.1667, 0.6667, 0.3651], ["N", 0.3333, 1.0, 0.3651], ["N", 0.1667, 0.1667, 0.3651], ["N", 0.3333, 0.5, 0.3651], ["N", 0.5, 0.8333, 0.3651], ["N", 0.5, 0.3333, 0.3651], ["N", 0.6667, 0.6667, 0.3651], ["N", 0.8333, 1.0, 0.3651], ["N", 0.6667, 0.1667, 0.3651], ["N", 0.8333, 0.5, 0.3651], ["N", 0.0, 0.8333, 0.3651], ["N", 1.0, 0.3333, 0.3651], ["H", 0.3333, 1.0, 0.3432], ["H", 0.1667, 0.1667, 0.3432], ["H", 0.3333, 0.5, 0.3432], ["H", 0.5, 0.8333, 0.3432], ["H", 0.6667, 0.6667, 0.3432], ["H", 0.6667, 0.1667, 0.3432], ["H", 0.8333, 0.5, 0.3432], ["H", 0.0, 0.8333, 0.3432], ["H", 1.0, 0.3333, 0.3432], ["Ga", 1.0, 0.4981, 0.0031], ["Ga", 0.1604, 0.8312, 0.003], ["Ga", 0.0053, 0.0079, 0.9998], ["Ga", 0.1674, 0.3311, 0.9999], ["Ga", 0.3354, 0.6667, 0.9971], ["Ga", 0.3422, 0.173, 0.0006], ["Ga", 0.5042, 0.496, 0.9995], ["Ga", 0.6634, 0.829, 0.9968], ["Ga", 0.4936, 0.9944, 0.9989], ["Ga", 0.6787, 0.3409, 0.0003], ["Ga", 0.8348, 0.6753, 0.9997], ["Ga", 0.83, 0.1605, 0.0019], ["N", 0.168, 0.6663, 0.0139], ["N", 0.331, 0.998, 0.0129], ["N", 0.1763, 0.1731, 0.0147], ["N", 0.3374, 0.5018, 0.012], ["N", 0.4973, 0.8327, 0.0129], ["N", 0.5094, 0.3369, 0.0151], ["N", 0.6646, 0.6648, 0.0137], ["N", 0.8312, 0.9937, 0.0135], ["N", 0.6607, 0.1633, 0.013], ["N", 0.8403, 0.5092, 0.0145], ["N", 0.0015, 0.8397, 0.0146], ["N", 0.9986, 0.3295, 0.0143], ["Ga", 0.1679, 0.6667, 0.056], ["Ga", 0.3339, 0.0005, 0.0556], ["Ga", 0.1681, 0.1676, 0.0559], ["Ga", 0.3347, 0.5009, 0.0547], ["Ga", 0.5001, 0.833, 0.0548], ["Ga", 0.5014, 0.3346, 0.056], ["Ga", 0.6661, 0.6666, 0.0551], ["Ga", 0.8325, 0.9976, 0.0552], ["Ga", 0.6651, 0.166, 0.0554], ["Ga", 0.8337, 0.5015, 0.0561], ["Ga", 0.9995, 0.8342, 0.0561], ["Ga", 0.0001, 0.3322, 0.0561], ["N", 0.0, 0.5, 0.0694], ["N", 0.1667, 0.8333, 0.0694], ["N", 0.0, 0.0, 0.0694], ["N", 0.1667, 0.3333, 0.0694], ["N", 0.3333, 0.6667, 0.0694], ["N", 0.3333, 0.1667, 0.0694], ["N", 0.5, 0.5, 0.0694], ["N", 0.6667, 0.8333, 0.0694], ["N", 0.5, 0.0, 0.0694], ["N", 0.6667, 0.3333, 0.0694], ["N", 0.8333, 0.6667, 0.0694], ["N", 0.8333, 0.1667, 0.0694], ["Ga", 0.0, 0.5, 0.1114], ["Ga", 0.1667, 0.8333, 0.1114], ["Ga", 0.0, 0.0, 0.1114], ["Ga", 0.1667, 0.3333, 0.1114], ["Ga", 0.3333, 0.6667, 0.1114], ["Ga", 0.3333, 0.1667, 0.1114], ["Ga", 0.5, 0.5, 0.1114], ["Ga", 0.6667, 0.8333, 0.1114], ["Ga", 0.5, 0.0, 0.1114], ["Ga", 0.6667, 0.3333, 0.1114], ["Ga", 0.8333, 0.6667, 0.1114], ["Ga", 0.8333, 0.1667, 0.1114], ["N", 0.1667, 0.6667, 0.1251], ["N", 0.3333, 1.0, 0.1251], ["N", 0.1667, 0.1667, 0.1251], ["N", 0.3333, 0.5, 0.1251], ["N", 0.5, 0.8333, 0.1251], ["N", 0.5, 0.3333, 0.1251], ["N", 0.6667, 0.6667, 0.1251], ["N", 0.8333, 1.0, 0.1251], ["N", 0.6667, 0.1667, 0.1251], ["N", 0.8333, 0.5, 0.1251], ["N", 0.0, 0.8333, 0.1251], ["N", 1.0, 0.3333, 0.1251], ["Ga", 0.1667, 0.6667, 0.167], ["Ga", 0.3333, 1.0, 0.167], ["Ga", 0.1667, 0.1667, 0.167], ["Ga", 0.3333, 0.5, 0.167], ["Ga", 0.5, 0.8333, 0.167], ["Ga", 0.5, 0.3333, 0.167], ["Ga", 0.6667, 0.6667, 0.167], ["Ga", 0.8333, 1.0, 0.167], ["Ga", 0.6667, 0.1667, 0.167], ["Ga", 0.8333, 0.5, 0.167], ["Ga", 0.0, 0.8333, 0.167], ["Ga", 1.0, 0.3333, 0.167], ["N", 0.0, 0.5, 0.1808], ["N", 0.1667, 0.8333, 0.1808], ["N", 0.0, 0.0, 0.1808], ["N", 0.1667, 0.3333, 0.1808], ["N", 0.3333, 0.6667, 0.1808], ["N", 0.3333, 0.1667, 0.1808], ["N", 0.5, 0.5, 0.1808], ["N", 0.6667, 0.8333, 0.1808], ["N", 0.5, 0.0, 0.1808], ["N", 0.6667, 0.3333, 0.1808], ["N", 0.8333, 0.6667, 0.1808], ["N", 0.8333, 0.1667, 0.1808], ["Ga", 0.0, 0.5, 0.2227], ["Ga", 0.1667, 0.8333, 0.2227], ["Ga", 0.0, 0.0, 0.2227], ["Ga", 0.1667, 0.3333, 0.2227], ["Ga", 0.3333, 0.6667, 0.2227], ["Ga", 0.3333, 0.1667, 0.2227], ["Ga", 0.5, 0.5, 0.2227], ["Ga", 0.6667, 0.8333, 0.2227], ["Ga", 0.5, 0.0, 0.2227], ["Ga", 0.6667, 0.3333, 0.2227], ["Ga", 0.8333, 0.6667, 0.2227], ["Ga", 0.8333, 0.1667, 0.2227], ["N", 0.1667, 0.6667, 0.2364], ["N", 0.3333, 1.0, 0.2364], ["N", 0.1667, 0.1667, 0.2364], ["N", 0.3333, 0.5, 0.2364], ["N", 0.5, 0.8333, 0.2364], ["N", 0.5, 0.3333, 0.2364], ["N", 0.6667, 0.6667, 0.2364], ["N", 0.8333, 1.0, 0.2364], ["N", 0.6667, 0.1667, 0.2364], ["N", 0.8333, 0.5, 0.2364], ["N", 0.0, 0.8333, 0.2364], ["N", 1.0, 0.3333, 0.2364], ["H", 0.3333, 1.0, 0.2583], ["H", 0.1667, 0.1667, 0.2583], ["H", 0.3333, 0.5, 0.2583], ["H", 0.5, 0.8333, 0.2583], ["H", 0.6667, 0.6667, 0.2583], ["H", 0.6667, 0.1667, 0.2583], ["H", 0.8333, 0.5, 0.2583], ["H", 0.0, 0.8333, 0.2583], ["H", 1.0, 0.3333, 0.2583], ["O", 0.8469, 0.3786, 0.6876], ["O", 0.6147, 0.7845, 0.7442], ["O", 0.9976, 0.5499, 0.8706], ["O", 0.0754, 0.9345, 0.7005], ["O", 0.868, 0.5001, 0.7743], ["O", 0.1735, 0.5107, 0.8376], ["Si", 0.6671, 0.1507, 0.8381], ["Al", 0.5679, 0.6292, 0.7657], ["O", 0.2989, 0.25, 0.7855], ["Al", 0.8812, 0.1708, 0.7875], ["O", 0.7406, 0.0754, 0.8552], ["O", 0.9951, 0.4751, 0.9609], ["O", 0.0565, 0.5308, 0.7283], ["O", 0.4688, 0.9453, 0.6427], ["O", 0.4086, 0.1964, 0.964], ["Si", 0.978, 0.7652, 0.9399], ["O", 0.0091, 0.4794, 0.6427], ["O", 0.3312, 0.4938, 0.6918], ["O", 0.6133, 0.6121, 0.9094], ["O", 0.5661, 0.0044, 0.7701], ["Si", 0.5989, 0.7405, 0.8294], ["O", 0.4451, 0.2951, 0.8658], ["Si", 0.9889, 0.3226, 0.9008], ["Al", 0.6916, 0.4354, 0.7855], ["O", 0.4318, 0.1813, 0.6364], ["O", 0.2074, 0.1817, 0.6756], ["Al", 0.5845, 0.1473, 0.8985], ["O", 0.6722, 0.4011, 0.8214], ["N", 0.8406, 0.7227, 0.9608], ["O", 0.2111, 0.7937, 0.7101], ["O", 0.1541, 0.353, 0.7395], ["N", 0.197, 0.3572, 0.6371], ["O", 0.6784, 0.5779, 0.7754], ["O", 0.2627, 0.82, 0.9115], ["O", 0.9954, 0.2585, 0.6756], ["O", 0.1248, 0.4591, 0.9132], ["Al", 0.3631, 0.0176, 0.653], ["O", 0.8046, 0.9871, 0.7825], ["N", 0.6483, 0.0261, 0.9143], ["Si", 0.4966, 0.6043, 0.8883], ["Al", 0.074, 0.1012, 0.9287], ["N", 0.6622, 0.8534, 0.642], ["Al", 0.1682, 0.1587, 0.8094], ["N", 0.6085, 0.7773, 0.9589], ["O", 0.1673, 0.368, 0.9613], ["O", 0.2522, 0.7562, 0.8568], ["Al", 0.9045, 0.5155, 0.7104], ["O", 0.7369, 0.5004, 0.8788], ["Al", 0.8845, 0.0792, 0.8746], ["O", 0.8769, 0.6493, 0.7127], ["O", 0.3572, 0.2671, 0.7244], ["Al", 0.4587, 0.689, 0.7208], ["O", 0.364, 0.6748, 0.6404], ["Si", 0.1077, 0.9002, 0.77], ["N", 0.9432, 0.1502, 0.9129], ["Al", 0.1095, 0.3372, 0.8379], ["O", 0.0324, 0.2179, 0.8088], ["Si", 0.101, 0.2241, 0.6581], ["N", 0.5602, 0.253, 0.7697], ["Al", 0.6192, 0.3788, 0.8558], ["O", 0.5366, 0.4706, 0.9582], ["Si", 0.8502, 0.8383, 0.8579], ["O", 0.5449, 0.3819, 0.6795], ["Si", 0.3092, 0.2943, 0.8762], ["O", 0.8218, 0.8851, 0.6966], ["O", 0.4868, 0.7479, 0.899], ["O", 0.52, 0.0838, 0.8204], ["O", 0.0533, 0.0739, 0.9641], ["O", 0.9908, 0.2787, 0.8671], ["Al", 0.3873, 0.24, 0.6879], ["O", 0.5362, 0.2538, 0.9166], ["Si", 0.8961, 0.6066, 0.8841], ["Al", 0.5428, 0.8551, 0.9348], ["O", 0.7968, 0.132, 0.964], ["O", 0.2443, 0.9825, 0.8718], ["O", 0.0425, 0.6408, 0.819], ["Si", 0.0233, 0.5951, 0.786], ["Si", 0.1909, 0.7014, 0.7378], ["O", 0.1976, 0.1735, 0.899], ["Al", 0.3323, 0.5083, 0.6549], ["N", 0.941, 0.7683, 0.8717], ["O", 0.4457, 0.5375, 0.7401], ["Si", 0.5018, 0.8213, 0.6539], ["N", 0.9294, 0.6099, 0.9211], ["Al", 0.9089, 0.8174, 0.7168], ["O", 0.7996, 0.2214, 0.639], ["Al", 0.6223, 0.887, 0.7729], ["Si", 0.1179, 0.6143, 0.8461], ["Si", 0.5832, 0.1366, 0.7877], ["O", 0.6906, 0.6554, 0.6725], ["O", 0.7551, 0.2012, 0.8063], ["O", 0.759, 0.8866, 0.8795], ["Si", 0.6898, 0.803, 0.6757], ["O", 0.3696, 0.0706, 0.6899], ["Si", 0.6112, 0.506, 0.6571], ["Al", 0.0996, 0.9884, 0.6643], ["N", 0.7761, 0.8017, 0.8252], ["Al", 0.6588, 0.6541, 0.9452], ["O", 0.9488, 0.8588, 0.7551], ["O", 0.5437, 0.6165, 0.854], ["O", 0.0379, 0.9153, 0.9203], ["Al", 0.2353, 0.9577, 0.7134], ["N", 0.843, 0.3124, 0.9166], ["O", 0.0124, 0.0602, 0.6429], ["O", 0.1032, 0.5045, 0.7794], ["Al", 0.3083, 0.3983, 0.7235], ["O", 0.2469, 0.0154, 0.75], ["N", 0.7097, 0.3733, 0.9599], ["Si", 0.2727, 0.8006, 0.9454], ["O", 0.1348, 0.8088, 0.9593], ["N", 0.2728, 0.6538, 0.9565], ["O", 0.431, 0.9191, 0.9566], ["Al", 0.0841, 0.9472, 0.8824], ["Al", 0.382, 0.2102, 0.7595], ["O", 0.4832, 0.5084, 0.6389], ["O", 0.5451, 0.7226, 0.7953], ["O", 0.474, 0.983, 0.8779], ["Al", 0.8873, 0.8871, 0.793], ["Si", 0.9129, 0.3365, 0.661], ["O", 0.3296, 0.6947, 0.7417], ["Si", 0.7988, 0.143, 0.9306], ["O", 0.7122, 0.4981, 0.6322], ["N", 0.1213, 0.7494, 0.7663], ["N", 0.5316, 0.7876, 0.6878], ["Si", 0.0535, 0.403, 0.7512], ["O", 0.3508, 0.4506, 0.8888], ["O", 0.5463, 0.8405, 0.8415], ["N", 0.0789, 0.9701, 0.7999], ["O", 0.9898, 0.0106, 0.8602], ["Si", 0.3059, 0.8838, 0.8786], ["Si", 0.5428, 0.3213, 0.9478], ["O", 0.905, 0.2671, 0.7567], ["O", 0.2183, 0.2645, 0.8448], ["Si", 0.1497, 0.4901, 0.9475], ["Al", 0.5973, 0.9085, 0.8765], ["O", 0.6588, 0.2399, 0.865], ["Si", 0.8563, 0.4458, 0.9391], ["N", 0.1796, 0.9124, 0.6431]]}, "structure_after_r2scan": {"lattice_angstrom": [[9.567, 5.524, 0.0], [-9.567, 5.524, 0.0], [0.0, 0.0, 46.647]], "sites_fractional": [["Ga", 0.0033, 0.4959, 0.6039], ["Ga", 0.1607, 0.8403, 0.6057], ["Ga", 0.9997, 0.0067, 0.6019], ["Ga", 0.1692, 0.3343, 0.5989], ["Ga", 0.3327, 0.6694, 0.5997], ["Ga", 0.342, 0.167, 0.6018], ["Ga", 0.4953, 0.5011, 0.5988], ["Ga", 0.6723, 0.8374, 0.6029], ["Ga", 0.4976, 0.9972, 0.6001], ["Ga", 0.6646, 0.3409, 0.6031], ["Ga", 0.8201, 0.6469, 0.6007], ["Ga", 0.8285, 0.1743, 0.6026], ["N", 0.1644, 0.6714, 0.5903], ["N", 0.3308, 0.9949, 0.5872], ["N", 0.1714, 0.1637, 0.5878], ["N", 0.3331, 0.5052, 0.5857], ["N", 0.5031, 0.8342, 0.5875], ["N", 0.5009, 0.3381, 0.5868], ["N", 0.6662, 0.6682, 0.5879], ["N", 0.8342, 0.0079, 0.5887], ["N", 0.659, 0.1688, 0.5885], ["N", 0.8393, 0.4946, 0.587], ["N", 0.987, 0.8283, 0.5907], ["N", 0.9996, 0.3318, 0.5871], ["Ga", 0.1652, 0.6675, 0.5472], ["Ga", 0.3328, 0.9991, 0.546], ["Ga", 0.1679, 0.166, 0.546], ["Ga", 0.3334, 0.5009, 0.5447], ["Ga", 0.5008, 0.8337, 0.5457], ["Ga", 0.5004, 0.3333, 0.5455], ["Ga", 0.6672, 0.6678, 0.5458], ["Ga", 0.8337, 0.0018, 0.5465], ["Ga", 0.6658, 0.1676, 0.5463], ["Ga", 0.8345, 0.4987, 0.5457], ["Ga", 0.9988, 0.8328, 0.5471], ["Ga", 0.9991, 0.3334, 0.5459], ["N", 0.0, 0.5, 0.5321], ["N", 0.1667, 0.8333, 0.5321], ["N", 0.0, 0.0, 0.5321], ["N", 0.1667, 0.3333, 0.5321], ["N", 0.3333, 0.6667, 0.5321], ["N", 0.3333, 0.1667, 0.5321], ["N", 0.5, 0.5, 0.5321], ["N", 0.6667, 0.8333, 0.5321], ["N", 0.5, 0.0, 0.5321], ["N", 0.6667, 0.3333, 0.5321], ["N", 0.8333, 0.6667, 0.5321], ["N", 0.8333, 0.1667, 0.5321], ["Ga", 0.0, 0.5, 0.4901], ["Ga", 0.1667, 0.8333, 0.4901], ["Ga", 0.0, 0.0, 0.4901], ["Ga", 0.1667, 0.3333, 0.4901], ["Ga", 0.3333, 0.6667, 0.4901], ["Ga", 0.3333, 0.1667, 0.4901], ["Ga", 0.5, 0.5, 0.4901], ["Ga", 0.6667, 0.8333, 0.4901], ["Ga", 0.5, 0.0, 0.4901], ["Ga", 0.6667, 0.3333, 0.4901], ["Ga", 0.8333, 0.6667, 0.4901], ["Ga", 0.8333, 0.1667, 0.4901], ["N", 0.1667, 0.6667, 0.4764], ["N", 0.3333, 1.0, 0.4764], ["N", 0.1667, 0.1667, 0.4764], ["N", 0.3333, 0.5, 0.4764], ["N", 0.5, 0.8333, 0.4764], ["N", 0.5, 0.3333, 0.4764], ["N", 0.6667, 0.6667, 0.4764], ["N", 0.8333, 1.0, 0.4764], ["N", 0.6667, 0.1667, 0.4764], ["N", 0.8333, 0.5, 0.4764], ["N", 0.0, 0.8333, 0.4764], ["N", 1.0, 0.3333, 0.4764], ["Ga", 0.1667, 0.6667, 0.4345], ["Ga", 0.3333, 1.0, 0.4345], ["Ga", 0.1667, 0.1667, 0.4345], ["Ga", 0.3333, 0.5, 0.4345], ["Ga", 0.5, 0.8333, 0.4345], ["Ga", 0.5, 0.3333, 0.4345], ["Ga", 0.6667, 0.6667, 0.4345], ["Ga", 0.8333, 1.0, 0.4345], ["Ga", 0.6667, 0.1667, 0.4345], ["Ga", 0.8333, 0.5, 0.4345], ["Ga", 0.0, 0.8333, 0.4345], ["Ga", 1.0, 0.3333, 0.4345], ["N", 0.0, 0.5, 0.4207], ["N", 0.1667, 0.8333, 0.4207], ["N", 0.0, 0.0, 0.4207], ["N", 0.1667, 0.3333, 0.4207], ["N", 0.3333, 0.6667, 0.4207], ["N", 0.3333, 0.1667, 0.4207], ["N", 0.5, 0.5, 0.4207], ["N", 0.6667, 0.8333, 0.4207], ["N", 0.5, 0.0, 0.4207], ["N", 0.6667, 0.3333, 0.4207], ["N", 0.8333, 0.6667, 0.4207], ["N", 0.8333, 0.1667, 0.4207], ["Ga", 0.0, 0.5, 0.3788], ["Ga", 0.1667, 0.8333, 0.3788], ["Ga", 0.0, 0.0, 0.3788], ["Ga", 0.1667, 0.3333, 0.3788], ["Ga", 0.3333, 0.6667, 0.3788], ["Ga", 0.3333, 0.1667, 0.3788], ["Ga", 0.5, 0.5, 0.3788], ["Ga", 0.6667, 0.8333, 0.3788], ["Ga", 0.5, 0.0, 0.3788], ["Ga", 0.6667, 0.3333, 0.3788], ["Ga", 0.8333, 0.6667, 0.3788], ["Ga", 0.8333, 0.1667, 0.3788], ["N", 0.1667, 0.6667, 0.3651], ["N", 0.3333, 1.0, 0.3651], ["N", 0.1667, 0.1667, 0.3651], ["N", 0.3333, 0.5, 0.3651], ["N", 0.5, 0.8333, 0.3651], ["N", 0.5, 0.3333, 0.3651], ["N", 0.6667, 0.6667, 0.3651], ["N", 0.8333, 1.0, 0.3651], ["N", 0.6667, 0.1667, 0.3651], ["N", 0.8333, 0.5, 0.3651], ["N", 0.0, 0.8333, 0.3651], ["N", 1.0, 0.3333, 0.3651], ["H", 0.3333, 1.0, 0.3432], ["H", 0.1667, 0.1667, 0.3432], ["H", 0.3333, 0.5, 0.3432], ["H", 0.5, 0.8333, 0.3432], ["H", 0.6667, 0.6667, 0.3432], ["H", 0.6667, 0.1667, 0.3432], ["H", 0.8333, 0.5, 0.3432], ["H", 0.0, 0.8333, 0.3432], ["H", 1.0, 0.3333, 0.3432], ["Ga", 0.9989, 0.4967, 0.0028], ["Ga", 0.1598, 0.8298, 0.0026], ["Ga", 0.0048, 0.0067, 0.9994], ["Ga", 0.1663, 0.3297, 0.9999], ["Ga", 0.3346, 0.665, 0.9969], ["Ga", 0.3413, 0.1713, 0.0005], ["Ga", 0.5036, 0.4946, 0.9993], ["Ga", 0.6624, 0.8274, 0.9967], ["Ga", 0.4932, 0.9932, 0.9987], ["Ga", 0.6775, 0.3394, 0.0001], ["Ga", 0.8346, 0.6746, 0.9994], ["Ga", 0.8291, 0.159, 0.0016], ["N", 0.1672, 0.665, 0.0137], ["N", 0.3303, 0.9964, 0.0128], ["N", 0.1758, 0.172, 0.0146], ["N", 0.3369, 0.5006, 0.0119], ["N", 0.4961, 0.8312, 0.0128], ["N", 0.5087, 0.3356, 0.015], ["N", 0.6643, 0.6634, 0.0137], ["N", 0.8309, 0.9928, 0.0134], ["N", 0.6605, 0.1624, 0.013], ["N", 0.8396, 0.5078, 0.0143], ["N", 0.0015, 0.8388, 0.0144], ["N", 0.9974, 0.3283, 0.0142], ["Ga", 0.1678, 0.6666, 0.0557], ["Ga", 0.3339, 0.0003, 0.0554], ["Ga", 0.168, 0.1676, 0.0557], ["Ga", 0.3347, 0.5008, 0.0546], ["Ga", 0.5, 0.8329, 0.0547], ["Ga", 0.5014, 0.3346, 0.0559], ["Ga", 0.666, 0.6664, 0.055], ["Ga", 0.8324, 0.9976, 0.055], ["Ga", 0.6649, 0.1659, 0.0552], ["Ga", 0.8337, 0.5016, 0.0559], ["Ga", 0.9994, 0.8342, 0.0559], ["Ga", 1.0, 0.3321, 0.056], ["N", 0.0, 0.5, 0.0694], ["N", 0.1667, 0.8333, 0.0694], ["N", 0.0, 0.0, 0.0694], ["N", 0.1667, 0.3333, 0.0694], ["N", 0.3333, 0.6667, 0.0694], ["N", 0.3333, 0.1667, 0.0694], ["N", 0.5, 0.5, 0.0694], ["N", 0.6667, 0.8333, 0.0694], ["N", 0.5, 0.0, 0.0694], ["N", 0.6667, 0.3333, 0.0694], ["N", 0.8333, 0.6667, 0.0694], ["N", 0.8333, 0.1667, 0.0694], ["Ga", 0.0, 0.5, 0.1114], ["Ga", 0.1667, 0.8333, 0.1114], ["Ga", 0.0, 0.0, 0.1114], ["Ga", 0.1667, 0.3333, 0.1114], ["Ga", 0.3333, 0.6667, 0.1114], ["Ga", 0.3333, 0.1667, 0.1114], ["Ga", 0.5, 0.5, 0.1114], ["Ga", 0.6667, 0.8333, 0.1114], ["Ga", 0.5, 0.0, 0.1114], ["Ga", 0.6667, 0.3333, 0.1114], ["Ga", 0.8333, 0.6667, 0.1114], ["Ga", 0.8333, 0.1667, 0.1114], ["N", 0.1667, 0.6667, 0.1251], ["N", 0.3333, 1.0, 0.1251], ["N", 0.1667, 0.1667, 0.1251], ["N", 0.3333, 0.5, 0.1251], ["N", 0.5, 0.8333, 0.1251], ["N", 0.5, 0.3333, 0.1251], ["N", 0.6667, 0.6667, 0.1251], ["N", 0.8333, 1.0, 0.1251], ["N", 0.6667, 0.1667, 0.1251], ["N", 0.8333, 0.5, 0.1251], ["N", 0.0, 0.8333, 0.1251], ["N", 1.0, 0.3333, 0.1251], ["Ga", 0.1667, 0.6667, 0.167], ["Ga", 0.3333, 1.0, 0.167], ["Ga", 0.1667, 0.1667, 0.167], ["Ga", 0.3333, 0.5, 0.167], ["Ga", 0.5, 0.8333, 0.167], ["Ga", 0.5, 0.3333, 0.167], ["Ga", 0.6667, 0.6667, 0.167], ["Ga", 0.8333, 1.0, 0.167], ["Ga", 0.6667, 0.1667, 0.167], ["Ga", 0.8333, 0.5, 0.167], ["Ga", 0.0, 0.8333, 0.167], ["Ga", 1.0, 0.3333, 0.167], ["N", 0.0, 0.5, 0.1808], ["N", 0.1667, 0.8333, 0.1808], ["N", 0.0, 0.0, 0.1808], ["N", 0.1667, 0.3333, 0.1808], ["N", 0.3333, 0.6667, 0.1808], ["N", 0.3333, 0.1667, 0.1808], ["N", 0.5, 0.5, 0.1808], ["N", 0.6667, 0.8333, 0.1808], ["N", 0.5, 0.0, 0.1808], ["N", 0.6667, 0.3333, 0.1808], ["N", 0.8333, 0.6667, 0.1808], ["N", 0.8333, 0.1667, 0.1808], ["Ga", 0.0, 0.5, 0.2227], ["Ga", 0.1667, 0.8333, 0.2227], ["Ga", 0.0, 0.0, 0.2227], ["Ga", 0.1667, 0.3333, 0.2227], ["Ga", 0.3333, 0.6667, 0.2227], ["Ga", 0.3333, 0.1667, 0.2227], ["Ga", 0.5, 0.5, 0.2227], ["Ga", 0.6667, 0.8333, 0.2227], ["Ga", 0.5, 0.0, 0.2227], ["Ga", 0.6667, 0.3333, 0.2227], ["Ga", 0.8333, 0.6667, 0.2227], ["Ga", 0.8333, 0.1667, 0.2227], ["N", 0.1667, 0.6667, 0.2364], ["N", 0.3333, 1.0, 0.2364], ["N", 0.1667, 0.1667, 0.2364], ["N", 0.3333, 0.5, 0.2364], ["N", 0.5, 0.8333, 0.2364], ["N", 0.5, 0.3333, 0.2364], ["N", 0.6667, 0.6667, 0.2364], ["N", 0.8333, 1.0, 0.2364], ["N", 0.6667, 0.1667, 0.2364], ["N", 0.8333, 0.5, 0.2364], ["N", 0.0, 0.8333, 0.2364], ["N", 1.0, 0.3333, 0.2364], ["H", 0.3333, 1.0, 0.2583], ["H", 0.1667, 0.1667, 0.2583], ["H", 0.3333, 0.5, 0.2583], ["H", 0.5, 0.8333, 0.2583], ["H", 0.6667, 0.6667, 0.2583], ["H", 0.6667, 0.1667, 0.2583], ["H", 0.8333, 0.5, 0.2583], ["H", 0.0, 0.8333, 0.2583], ["H", 1.0, 0.3333, 0.2583], ["O", 0.844, 0.3744, 0.6879], ["O", 0.6117, 0.7768, 0.7443], ["O", 0.9964, 0.5443, 0.8707], ["O", 0.0712, 0.928, 0.7009], ["O", 0.8634, 0.4914, 0.7745], ["O", 0.1715, 0.5048, 0.8375], ["Si", 0.6647, 0.1445, 0.838], ["Al", 0.5641, 0.6214, 0.7659], ["O", 0.2961, 0.244, 0.7857], ["Al", 0.8782, 0.1638, 0.7874], ["O", 0.7385, 0.0696, 0.8552], ["O", 0.9928, 0.4717, 0.9607], ["O", 0.0528, 0.5247, 0.7286], ["O", 0.4641, 0.9391, 0.6431], ["O", 0.4076, 0.1933, 0.9639], ["Si", 0.9759, 0.7607, 0.9394], ["O", 0.0072, 0.4765, 0.643], ["O", 0.328, 0.4871, 0.6922], ["O", 0.6113, 0.6075, 0.9094], ["O", 0.562, 0.9958, 0.7702], ["Si", 0.5966, 0.7351, 0.8294], ["O", 0.444, 0.2904, 0.8659], ["Si", 0.9868, 0.3177, 0.9006], ["Al", 0.687, 0.4264, 0.7856], ["O", 0.426, 0.1752, 0.6368], ["O", 0.2039, 0.1759, 0.676], ["Al", 0.5818, 0.1413, 0.8983], ["O", 0.6693, 0.3934, 0.8215], ["N", 0.8394, 0.72, 0.9605], ["O", 0.2068, 0.787, 0.7104], ["O", 0.1498, 0.3462, 0.7397], ["N", 0.1952, 0.3523, 0.6376], ["O", 0.6735, 0.5687, 0.7755], ["O", 0.2604, 0.8156, 0.9112], ["O", 0.9928, 0.2545, 0.6759], ["O", 0.1224, 0.4543, 0.913], ["Al", 0.3583, 0.0115, 0.6534], ["O", 0.8019, 0.9804, 0.7827], ["N", 0.6457, 0.0207, 0.9142], ["Si", 0.4946, 0.5996, 0.8883], ["Al", 0.0727, 0.0964, 0.9283], ["N", 0.6591, 0.8494, 0.6425], ["Al", 0.1653, 0.1526, 0.8095], ["N", 0.6058, 0.7728, 0.959], ["O", 0.165, 0.3649, 0.9613], ["O", 0.2501, 0.7508, 0.8566], ["Al", 0.9004, 0.5099, 0.711], ["O", 0.7355, 0.4946, 0.8788], ["Al", 0.8824, 0.0735, 0.8745], ["O", 0.8735, 0.644, 0.7132], ["O", 0.3536, 0.2606, 0.7248], ["Al", 0.4548, 0.6823, 0.7213], ["O", 0.362, 0.6694, 0.6407], ["Si", 0.1046, 0.8937, 0.7707], ["N", 0.9415, 0.1457, 0.9129], ["Al", 0.1073, 0.3315, 0.8377], ["O", 0.0297, 0.2119, 0.8087], ["Si", 0.0982, 0.2194, 0.6585], ["N", 0.5567, 0.2448, 0.7696], ["Al", 0.6177, 0.373, 0.8558], ["O", 0.536, 0.4671, 0.9583], ["Si", 0.848, 0.8326, 0.858], ["O", 0.5419, 0.3764, 0.6799], ["Si", 0.308, 0.2898, 0.876], ["O", 0.8189, 0.8801, 0.6969], ["O", 0.4841, 0.7427, 0.8991], ["O", 0.5171, 0.0771, 0.8205], ["O", 0.0544, 0.071, 0.9638], ["O", 0.9888, 0.273, 0.867], ["Al", 0.3842, 0.2341, 0.6884], ["O", 0.534, 0.2484, 0.9164], ["Si", 0.8948, 0.6016, 0.8839], ["Al", 0.5406, 0.8504, 0.9347], ["O", 0.7942, 0.1281, 0.9639], ["O", 0.2427, 0.9777, 0.8713], ["O", 0.0388, 0.6337, 0.8191], ["Si", 0.0188, 0.5876, 0.7861], ["Si", 0.1872, 0.6954, 0.7382], ["O", 0.1968, 0.169, 0.8989], ["Al", 0.33, 0.5032, 0.6555], ["N", 0.9393, 0.7633, 0.8718], ["O", 0.4416, 0.5301, 0.7404], ["Si", 0.4985, 0.816, 0.6546], ["N", 0.9286, 0.6054, 0.9209], ["Al", 0.9051, 0.8119, 0.7174], ["O", 0.7988, 0.2191, 0.6391], ["Al", 0.6198, 0.8799, 0.773], ["Si", 0.1158, 0.6083, 0.8461], ["Si", 0.5792, 0.1286, 0.7876], ["O", 0.6874, 0.6508, 0.6728], ["O", 0.7517, 0.1943, 0.8061], ["O", 0.7568, 0.8813, 0.8797], ["Si", 0.6863, 0.7984, 0.6762], ["O", 0.3638, 0.0637, 0.6903], ["Si", 0.6082, 0.5011, 0.6576], ["Al", 0.0947, 0.9825, 0.6649], ["N", 0.7735, 0.7956, 0.8254], ["Al", 0.6572, 0.6505, 0.9451], ["O", 0.9462, 0.8527, 0.7556], ["O", 0.541, 0.6111, 0.8541], ["O", 0.0372, 0.911, 0.9199], ["Al", 0.2307, 0.9506, 0.7139], ["N", 0.8411, 0.3073, 0.9165], ["O", 0.0098, 0.0558, 0.6431], ["O", 0.099, 0.4972, 0.7796], ["Al", 0.3043, 0.3914, 0.7239], ["O", 0.2437, 0.0079, 0.7505], ["N", 0.7085, 0.3705, 0.9597], ["Si", 0.2702, 0.7969, 0.945], ["O", 0.1326, 0.8054, 0.959], ["N", 0.2699, 0.6502, 0.9563], ["O", 0.4284, 0.9146, 0.9565], ["Al", 0.0826, 0.9426, 0.882], ["Al", 0.3783, 0.2028, 0.7598], ["O", 0.4805, 0.5035, 0.6393], ["O", 0.5424, 0.7158, 0.7954], ["O", 0.472, 0.9774, 0.8778], ["Al", 0.886, 0.8821, 0.7934], ["Si", 0.9111, 0.3334, 0.6613], ["O", 0.3255, 0.6882, 0.742], ["Si", 0.7964, 0.1379, 0.9304], ["O", 0.7096, 0.4945, 0.6327], ["N", 0.1164, 0.7419, 0.7665], ["N", 0.5279, 0.7814, 0.6883], ["Si", 0.0492, 0.3961, 0.7514], ["O", 0.3492, 0.4456, 0.8889], ["O", 0.5437, 0.8349, 0.8415], ["N", 0.0767, 0.9641, 0.8006], ["O", 0.987, 0.0049, 0.86], ["Si", 0.304, 0.8788, 0.8782], ["Si", 0.5413, 0.3176, 0.9475], ["O", 0.9007, 0.2601, 0.7568], ["O", 0.2166, 0.2596, 0.8448], ["Si", 0.147, 0.4863, 0.9473], ["Al", 0.5949, 0.9025, 0.8764], ["O", 0.6566, 0.2338, 0.8649], ["Si", 0.8543, 0.4414, 0.9387], ["N", 0.1749, 0.9078, 0.6433]]}, "definitions": "The barrier for holes is the channel's valence edge less the insulator's, and that for electrons is the insulator's conduction edge less the channel's. By our own rule, the glass's valence edge passes over one filled level for every 20 anions, which in oxides usually puts it 0.2 to 0.7 eV under the highest, and with nitrogen can put it further. Its conduction edge passes over up to as many empty levels that are spread over fewer than ten atoms.", "run_times": ["r²SCAN and HSE06 on the channel's crystal (4 atoms): 11 s on 16 vCPUs (Intel Xeon).", "melt, quench and vibrations of the glass with PET-MAD, 6 runs (124 atoms): 2,225 to 3,241 s each on 4 vCPUs (AMD EPYC).", "r²SCAN relaxation of the glass in the DFT code, 6 runs (124 atoms): 115 to 308 s each on 16 vCPUs (AMD EPYC, Intel Xeon).", "levels of the glass in the DFT code, once with HSE06 and twice with dielectric-dependent PBE0, 6 runs (124 atoms): 202 to 381 s each on 16 vCPUs (AMD EPYC, Intel Xeon).", "melt and quench of the insulator on the channel with PET-MAD, 10 runs (306 atoms): 886 to 4,164 s each on 16 vCPUs (AMD EPYC, Intel Xeon).", "r²SCAN relaxation of the stack in the DFT code, 10 runs (396 atoms): 277 to 1,438 s each on 16 vCPUs (AMD EPYC, Intel Xeon)."]}